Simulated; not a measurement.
{"material": "amorphous Sn₇₆Ga₂₄ oxide", "family": "amorphous oxide semiconductors", "design": {"base": "Sn", "second": "Ga", "second_percent": 24, "third": null, "third_percent": 0, "fourth": null, "fourth_percent": 0}, "nominal_atomic_percent": {"Ga": 8.33, "O": 65.28, "Sn": 26.39}, "method": "One cell of this glass, which learned potentials quenched from the melt and DFT then relaxed. One cell's values scatter about the glass's. Springs kept the hot anions from pairing. So fast a quench leaves more disorder than a real glass has, and the composition may really crystallise or unmix. VASP then calculated the cells in r²SCAN+rVV10 at one k-point, without spin. A cell counts as relaxed if no force is over 0.15 eV/Å. A learned potential proposes how the ions follow a strain or a field, and directions in which it slides are pinned. That can leave one cell's modulus a fifth too high. The moduli are Voigt's averages, an upper bound. Neighbours are counted within 1.32 times the cation's usual distance to its three nearest anions, and their means are over the cations. The mean bond length averages each kind of bond's median. The formation energy is from the elements' crystals and molecules, whose runs had their own cutoff and k-meshes, with no correction. The electrons' responses are plain r²SCAN's. ε∞ is from our DFT code, by perturbation theory on a 3×3×3 mesh, with the cells as VASP had relaxed them. The ions' part of κ is VASP's, with Born charges from a finite field at one k-point. The spectrum is VASP's, of independent electrons on a 3×3×3 mesh, with the empty bands raised by HSE06's shift. Tauc's line is fitted where α is 30,000 to 200,000 per cm, and no gap is given where it ends well below the cells' lowest transitions. The index is at 633 nm, from our DFT code's ε∞, with that spectrum's dispersion.", "check_against_measurements": {"summary": "Against measurements on dense films and bulk glasses of oxides and oxynitrides, this method's mean error, and its root-mean-square error in a change, were: density 1% low and 5% (45 cases); Young's modulus 18% low and 21% (29 cases); index 1% high and 3% (34 cases); dielectric constant κ 3% low and 37% (76 cases); Tauc gap 13% low and 23% (31 cases, and 1 with no value). Over amorphous materials of all sorts, they were 1% high and 2% for 50 bond lengths, and 1% high and 13% for 53 coordination numbers. No formation energy or thermal conductivity was compared. Those cases had ε∞ from VASP's finite field at one k-point, so the index and κ with our DFT code's ε∞ haven't been compared with measurements.", "properties": {"density": {"bar": "met", "least_change_taken_as_resolved": "12%"}, "Young's modulus": {"bar": "missed, with an error in a change of 21% (23% among films), against a bar of 11% and 64% for predicting no change", "least_change_taken_as_resolved": "26%"}, "refractive index": {"bar": "missed, with an error in a change of 4.1% among films, against a bar of 3.5% and 19% for predicting no change", "least_change_taken_as_resolved": "7%"}, "dielectric constant κ": {"bar": "missed, with an error in a change of 37% (45% among films), against a bar of 15% and 90% for predicting no change", "least_change_taken_as_resolved": "57%"}, "mean bond length": {"bar": "missed, with an error in a change of 2.7% among films, against a bar of 2% and 22% for predicting no change", "least_change_taken_as_resolved": "4%"}, "mean coordination number": {"bar": "missed, with an error in a change of 13% (15% among films), against a bar of 10% and 69% for predicting no change", "least_change_taken_as_resolved": "17%"}}}, "atoms_in_the_cell": {"Ga": 8, "O": 64, "Sn": 26}, "density_g_per_cm3": 6.219, "youngs_modulus_gpa": 114.898, "mean_coordination": 5.588, "mean_bond_length_angstrom": 2.036, "formation_energy_ev_per_atom": -1.776, "static_dielectric_constant": 14.433, "refractive_index": 2.084, "bulk_modulus_gpa": 94.642, "shear_modulus_gpa": 44.271, "electronic_dielectric_constant": 4.134, "hse06_gap_between_levels_at_gamma_ev": 2.34, "failures": [], "structure_from_the_learned_potential": {"cubic_cell_side_angstrom": 10.776, "positions_angstrom": {"Ga": [[9.701, 3.793, 9.735], [10.16, 3.369, 1.687], [8.051, 1.09, 8.934], [1.311, 1.744, 10.562], [7.781, 5.47, 2.569], [8.598, 10.351, 6.487], [6.06, 6.959, 10.692], [4.332, 10.009, 9.027]], "O": [[9.745, 3.373, 4.715], [1.264, 0.541, 9.141], [7.372, 9.139, 5.633], [9.532, 4.993, 2.426], [10.497, 9.566, 3.222], [1.751, 1.407, 3.791], [4.562, 7.585, 6.471], [0.495, 0.357, 0.793], [5.176, 4.642, 9.748], [8.929, 10.331, 8.296], [0.829, 2.955, 7.013], [4.889, 5.563, 4.751], [5.464, 2.781, 0.96], [2.74, 9.809, 2.774], [7.041, 6.244, 6.642], [0.171, 8.676, 8.857], [6.691, 2.021, 9.722], [7.887, 6.563, 4.06], [3.357, 2.034, 6.08], [8.619, 3.283, 0.513], [7.245, 3.902, 3.623], [7.685, 1.056, 2.221], [5.378, 10.216, 10.646], [1.769, 4.822, 5.149], [5.907, 9.768, 8.009], [6.693, 1.205, 4.687], [10.523, 5.104, 8.605], [2.976, 8.894, 8.22], [2.636, 6.116, 9.801], [1.459, 7.876, 1.071], [9.336, 0.978, 5.484], [3.008, 9.79, 10.621], [3.217, 4.905, 7.322], [1.706, 6.977, 7.12], [7.329, 1.124, 7.17], [9.447, 2.31, 8.596], [9.968, 9.0, 0.521], [6.707, 5.556, 1.086], [1.622, 0.006, 6.453], [4.075, 3.214, 3.732], [10.213, 5.684, 6.112], [8.304, 7.675, 8.18], [4.544, 7.528, 0.901], [10.728, 7.057, 3.807], [9.946, 1.761, 2.628], [5.389, 7.177, 8.937], [2.747, 6.842, 3.073], [10.001, 8.969, 6.005], [8.213, 0.09, 10.698], [0.331, 3.282, 0.084], [5.519, 3.396, 6.222], [4.185, 0.922, 8.199], [4.66, 10.577, 5.31], [5.187, 8.499, 3.443], [8.01, 9.48, 3.073], [0.932, 3.98, 2.68], [3.169, 4.526, 1.312], [8.143, 4.922, 9.375], [2.838, 1.948, 0.89], [2.454, 2.891, 9.255], [8.155, 3.985, 6.705], [5.28, 0.129, 2.343], [7.395, 8.109, 0.12], [2.27, 8.7, 5.011]], "Sn": [[3.851, 3.426, 10.554], [8.734, 8.923, 9.736], [6.376, 0.954, 0.719], [6.84, 3.917, 10.584], [6.402, 8.039, 7.295], [8.331, 2.095, 3.847], [1.318, 8.367, 3.062], [1.153, 5.034, 7.135], [3.503, 6.872, 8.18], [2.848, 6.425, 0.96], [6.277, 10.135, 3.96], [2.26, 1.552, 7.719], [9.651, 2.613, 6.606], [3.677, 4.004, 5.487], [1.054, 9.499, 10.446], [2.746, 0.039, 4.705], [1.108, 8.888, 7.046], [9.462, 10.674, 1.732], [6.735, 4.77, 5.361], [8.781, 5.755, 7.638], [5.445, 1.33, 6.542], [4.007, 7.388, 4.572], [4.221, 9.479, 1.432], [2.539, 2.833, 2.659], [9.095, 8.253, 4.273], [10.748, 5.048, 4.14]]}}, "structure_relaxed_by_dft": {"cubic_cell_side_angstrom": 10.762, "positions_angstrom": {"Ga": [[9.688, 3.792, 9.722], [10.15, 3.365, 1.689], [8.048, 1.085, 8.931], [1.308, 1.739, 10.542], [7.756, 5.46, 2.571], [8.586, 10.334, 6.477], [6.047, 6.955, 10.683], [4.321, 10.004, 9.024]], "O": [[9.733, 3.37, 4.713], [1.243, 0.528, 9.11], [7.351, 9.125, 5.63], [9.515, 4.989, 2.43], [10.484, 9.562, 3.225], [1.753, 1.418, 3.77], [4.552, 7.58, 6.46], [0.496, 0.353, 0.794], [5.161, 4.637, 9.712], [8.938, 10.312, 8.287], [0.82, 2.955, 7.009], [4.88, 5.55, 4.748], [5.457, 2.777, 0.961], [2.734, 9.794, 2.771], [7.017, 6.232, 6.647], [0.18, 8.635, 8.845], [6.662, 2.016, 9.696], [7.863, 6.557, 4.069], [3.342, 2.027, 6.066], [8.595, 3.266, 0.511], [7.232, 3.894, 3.629], [7.673, 1.036, 2.228], [5.392, 10.189, 10.636], [1.773, 4.814, 5.147], [5.893, 9.782, 7.979], [6.687, 1.203, 4.689], [10.515, 5.105, 8.596], [2.963, 8.885, 8.217], [2.62, 6.118, 9.779], [1.457, 7.874, 1.062], [9.346, 0.961, 5.462], [3.007, 9.808, 10.613], [3.222, 4.896, 7.321], [1.708, 6.964, 7.092], [7.339, 1.131, 7.159], [9.45, 2.299, 8.59], [9.959, 8.978, 0.53], [6.681, 5.543, 1.085], [1.61, 0.012, 6.442], [4.1, 3.202, 3.731], [10.194, 5.692, 6.098], [8.296, 7.67, 8.165], [4.517, 7.521, 0.891], [10.711, 7.044, 3.79], [9.941, 1.751, 2.626], [5.379, 7.191, 8.927], [2.735, 6.82, 3.067], [9.988, 8.941, 6.001], [8.207, 0.093, 10.689], [0.34, 3.29, 0.086], [5.514, 3.384, 6.242], [4.177, 0.944, 8.204], [4.651, 10.561, 5.305], [5.169, 8.488, 3.435], [7.995, 9.448, 3.07], [0.948, 3.987, 2.678], [3.186, 4.52, 1.295], [8.121, 4.92, 9.352], [2.845, 1.933, 0.886], [2.438, 2.898, 9.23], [8.15, 3.978, 6.699], [5.255, 0.15, 2.344], [7.414, 8.075, 0.116], [2.256, 8.686, 5.008]], "Sn": [[3.849, 3.407, 10.524], [8.742, 8.906, 9.721], [6.372, 0.955, 0.718], [6.824, 3.915, 10.556], [6.391, 8.038, 7.285], [8.321, 2.092, 3.841], [1.312, 8.358, 3.059], [1.156, 5.031, 7.135], [3.499, 6.867, 8.165], [2.829, 6.412, 0.954], [6.264, 10.126, 3.946], [2.248, 1.554, 7.704], [9.635, 2.598, 6.595], [3.673, 3.991, 5.488], [1.059, 9.485, 10.422], [2.734, 0.048, 4.699], [1.108, 8.876, 7.03], [9.463, 10.655, 1.731], [6.717, 4.761, 5.367], [8.769, 5.753, 7.625], [5.444, 1.317, 6.546], [3.992, 7.372, 4.563], [4.214, 9.469, 1.435], [2.56, 2.845, 2.65], [9.082, 8.234, 4.277], [10.743, 5.041, 4.14]]}}, "run_times": ["r²SCAN response to a field in our DFT code, 4 runs (98 atoms): 25 to 29 s each on one H100."]}